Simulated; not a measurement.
{"formula": "ScAlSn", "space_group": "Cmcm", "property": "optical response and colour of a metal", "method": {"name": "r²SCAN", "program": "dft", "known_error": "In our tests on 21 metals, its reflectance near 633 nm missed the measured one by 4 percentage points in the median, but by 19 to 28 in copper, TiN and AuAl₂, and in an earlier test by 38 in VN."}, "notes": ["The spectrum is that of independent particles, without local fields or spin–orbit coupling. The free electrons' damping isn't calculated, but taken as 0.1 eV. The transitions between bands are smeared by 0.1 eV, and their lifetimes, which would smooth peaks and dips, are left out.", "A reflectance is a flat surface's at normal incidence, and the colour is that of its mirror reflection in daylight. They and ε are means over polarisations. The film is free-standing and has that mean ε, and the sunlight is AM1.5G. The sphere is far smaller than the wavelength, and a value for a range is a mean over photon energy. The dip is the lowest clear local minimum from 390 to 750 nm, and its place is only rough.", "The lowest plasmon is taken as the first energy at which ε₁ rises through zero with an ε₂ under 2, or under 5 if that zero is sharp. The strongest peak of energy loss can lie far higher. Over 8 eV ε₁ often grazes zero, so the plasmon can be many eV wide, and another zero could have counted. Its energy hasn't been tested against measurement."], "structure": {"cell": {"a": 4.106, "b": 10.668, "c": 5.803}, "sites": [["Sc", "4c", 0, 0.3362, 0.25], ["Al", "4a", 0, 0, 0], ["Sn", "4c", 0, 0.6324, 0.25]], "relaxed_in": "r²SCAN", "starting_structure": "a calculated one from the Alexandria database"}, "values": {"unscreened_plasma_energy_of_free_electrons_eV": 4.07, "least_unscreened_plasma_energy_over_polarisations_eV": 3.75, "polarisation_of_plasmon_and_onset": "along a", "lowest_plasmon_eV": 14.63, "interband_onset_eV": null, "reflectance_percent": {"450 nm": 55, "550 nm": 52, "633 nm": 54, "650 nm": 54}, "permittivity_at_633_nm": {"ε1": 1.1, "ε2": 21}, "dip_in_reflectance": {"wavelength_nm": 560, "reflectance_percent": 52}, "interband_ε2": {"0.5 eV": 35, "0.75 eV": 41, "1 eV": 34, "1.25 eV": 34, "1.5 eV": 30, "2 eV": 21, "3 eV": 14, "5 eV": 12}, "colour_CIELAB": {"L*": 78, "a*": 0, "b*": -1, "C*": 1}, "sunlight_absorbed_by_an_opaque_piece_percent": 42, "daylight_through_a_10_nm_film_percent": 21, "width_of_hyperbolic_range_eV": 0.0, "absorption_of_a_small_sphere_in_water_um2_per_um3": {"400 to 700 nm": 14, "700 to 1350 nm": 4.7}, "mean_interband_ε2_from_800_to_2500_nm": 36}, "ground_state": {"method": "r²SCAN", "program": "dft", "energy_above_hull_meV_per_atom": 103, "magnetic_order": "none"}, "notes_on_the_results": {"notes": ["The free electrons' plasma energy is 4.07 eV (4.4 along a, 3.8 along b and 4.1 along c). The plasmon is given for light polarised along a, where the crystal conducts best. That polarisation's ε₁ first rises through zero at 1.87 eV, but with an ε₂ of 19 that is too damped to count as a plasmon. The lowest zero that is sharp, or has little loss, is the plasmon at 14.63 eV.", "Up to 8 eV, the mean ε₂ of the transitions between bands has a local peak of 42 at 0.7 eV. For light polarised along a, the ε₂ of the transitions between bands is already over 1 at 0.3 eV, the lowest energy that is looked at, so no onset is given. A clear window, in which it stays under 1 just above the plasmon, is looked for only where the plasmon lies under 5 eV.", "At 633 nm, depending on the polarisation, it reflects 51% along a, 55% along b and 54% along c, a contrast of 4 points.", "The absorption of a small sphere of it in water has no strong, clear peak between 0.5 and 5 eV, but rises to 44 μm² per μm³ by 5 eV. The sphere's plasmon needs ε₁ near −3.5 and a small ε₂.", "From 0.58 eV to 1.62 eV, ε₁ is negative for one polarisation and positive for another, and that is the widest of several such stretches. But to count as hyperbolic it has to be larger in size than ε₂ in both, and no such range is 0.05 eV wide. Within that stretch it comes nearest at 0.92 eV, where ε is −7.5 + 42i along a, 13 + 37i along b and 0.07 + 34i along c."]}, "run_times": {"this_property": ["r²SCAN single point with independent-particle optics (6 atoms, 480 k-points, 240-point k-mesh for the optics, 76 bands, k·p interpolation between the k-points): 94 s on 4 vCPUs (Intel Xeon)."]}}